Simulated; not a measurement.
{"formula": "Cd2Zn2Te3Se", "space_group": "C2", "property": "spin–orbit splittings at the band edges", "method": {"name": "r²SCAN with spin–orbit coupling", "program": "dft", "known_error": "In our tests on 11 semiconductors with no atom heavier than tellurium, r²SCAN's split-off energies were typically 5% under the measured ones (in Carrier and Wei, arXiv:cond-mat/0403409), while its gaps are usually too narrow, and its spin splittings have had only one test against measurement (Sakano et al., arXiv:1205.3005)."}, "notes": ["The bands, and so the gap, were made self-consistent with spin–orbit coupling, with no atom moved.", "The remaining notes are on the crystal's structure and ground state.", "The gap in r²SCAN+rVV10 is typically 20 to 30% too narrow, by our tests.", "With spin–orbit coupling a gap in r²SCAN+rVV10 is usually too narrow, so it needn't be nearer the real one than the gap without."], "values": {"r²SCAN_gap_without_the_coupling_eV": 1.35, "r²SCAN_gap_with_the_coupling_eV": 1.14, "valence_top_at": "Γ", "conduction_bottom_at": "Γ", "valence_split_off_energy_eV": 0.74, "valence_spin_splitting_meV": 0, "valence_spin_splitting_coefficient_α_eV_Å": "under 0.05", "conduction_spin_splitting_meV": 0, "conduction_spin_splitting_coefficient_α_eV_Å": 0.05}, "structure": {"cell": {"a": 13.676, "b": 6.226, "c": 6.217, "beta": 116.58}, "sites": [["Cd", "4c", 0.1208, 0, 0.8605], ["Zn", "4c", 0.12, 0.4765, 0.3826], ["Te", "2a", 0, 0.7111, 0], ["Te", "4c", 0.2501, 0.2361, 0.275], ["Se", "2b", 0, 0.2626, 0.5]], "relaxed_in": "r²SCAN+rVV10", "starting_structure": "a calculated one from the Open Quantum Materials Database"}, "ground_state": {"method": "r²SCAN+rVV10", "program": "dft", "energy_above_hull_meV_per_atom": 23, "magnetic_order": "none"}, "notes_on_the_results": {"notes": ["Without the coupling, the valence edge at Γ has three levels within 91 meV. With it, the second pair of levels there lies 54 meV lower than the first, and the third 769 meV lower. That fits one threefold level which the crystal field has split, with a split-off energy of 739 meV, though the levels' orbitals weren't examined.", "Without the coupling, the conduction edge isn't a threefold level that lies clear of the other bands, so it gets no split-off energy.", "Spins at the valence edge: the band's two branches lie within 1 meV of each other. Near Γ they have no splitting that is linear in k, or one with a coefficient under 0.05 eV Å.", "Spins at the conduction edge: the band's two branches lie within 1 meV of each other. Near Γ they part by 2αk, with a linear coefficient α of 0.05 eV Å across [0 1 0] and next to nothing along it. The spins circle round the point at right angles to k, in Rashba's pattern. Their component along any one axis makes up at most 69% of their squared length, with each direction of k weighted by its splitting squared."]}, "run_times": {"this_property": ["r²SCAN single point, 2 runs (8 atoms): 9 s (36 k-points) and 17 s (180 k-points) on 4 vCPUs (AMD EPYC).", "r²SCAN single point with band energies, 2 runs (8 atoms, 36 k-points): 18 s (bands at 5 k-points) and 27 s (bands at 93 k-points) on 4 vCPUs.", "r²SCAN+SOC single point with band energies (8 atoms, 36 k-points, with a search for the band edges): 1.7 min on 16 vCPUs (AMD EPYC).", "Together these used 31 vCPU-minutes."]}}